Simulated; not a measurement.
{"series": "Guests making the same hops into vacancies of amorphous Ni₅₅W₄₅, in which only the guest changes", "guest": "Mo", "host": "amorphous Ni₅₅W₄₅", "what": "One Mo atom on a site of Ni or W, hopping into a vacancy of that site's element beside it. A real glass needn't diffuse by vacancies, which can close up, above all when it's warm.", "method": "Plane-wave PAW DFT in our DFT code, in neutral cells at the host's own lattice, with a Gaussian smearing of 0.1 eV and no vibrational terms. r²SCAN relaxed the atoms to about 0.025 eV/Å, and ran climbing-image elastic bands to 0.06, at the one k-point (¼, ¼, ¼) and without the program's default test that a top has only one unstable direction. Its energies are single points with a search for lower electronic states, on a shifted 2×2×2 mesh, with a smooth cutoff centred on 510 eV, and are extrapolated to no smearing. PBEsol and RPBE have the same structures, scaled to the host's volume in that functional, with no relaxation or search of their own, so a very low barrier can come out negative. They start from r²SCAN's state, or for a foreign guest from V to Ni afresh, with a moment on it.", "search": "The learned potential PET-MAD-S 1.6 tried 24 random vacancies, each with up to three of its nearest like atoms. 18 stayed open at both ends of a hop with a barrier, and each took its easiest such hop. r²SCAN ran 12 of them for the host's own atom, and these are among those that it confirmed. So they aren't a fair sample of all its sites, and probably favour that atom over a guest. A guest starts from that atom's band. The potential also relaxed three bowed paths for it, and r²SCAN ran the lowest that went another way, if that was about as low. Other neighbours' hops, and the vacancy's way back round the guest, weren't tried.", "definitions": "The substitution energy is that of exchanging a host atom for the guest, with both elements as reservoirs. It and the binding count from any lower state to which the host relaxed once its atom was put back (host_settled_by_eV). A vacancy's formation energy is against its own element too. The binding is positive where the guest makes the vacancy cheaper to form. The barrier is the path's top over its start. The activation over the host's own atom is the guest's barrier, less that atom's on the same hop and less the binding. An element's reference is its crystal, relaxed in each functional: body-centred cubic Mo; face-centred cubic Ni (μB an atom: 0.7 in r²SCAN, 0.6 in PBEsol, 0.7 in RPBE); body-centred cubic W. A rate is (kT/h) exp(−barrier/kT), with that prefactor assumed, for a guest that is already at the start. It ignores the hop back, and so is no rate of diffusion. Neighbours lie within 0.45 Å of the sum of the two covalent radii. Charges and volumes are Bader's, and are null where the program warned of unstable basins at or beside the guest, and for Be, whose charges proved erratic. Moments are Hirshfeld's, and in a host that is otherwise no magnet a small one on the cell alone may be an artefact. atoms_near lists those within 3.6 Å of the guest, by their x, y and z from it in Å. band is at the one k-point, and gives each image's distance of the guest from its start in Å, and its energy in eV. Of the other bands, an unfinished one was usually stopped as too high, so its top is no saddle, and one to no well ends under 0.05 eV below its top. band's_warnings are the program's own codes. estimated_change_at_a_relaxed_volume_eV comes from the pressures and the bulk modulus, and isn't included in any value.", "lab_check": "This missed its check. In 14 cases in glasses of metals alone, changes between guests in the main method's mean activation over the host's own atom were set against those in measured activation energies of diffusion (Hahn et al., 1987; Dörner and Mehrer, 1991; Sharma et al., 1994; Faupel et al., 2003). They were off by a mean of 0.28 eV, or 99% of their measured size, and 3 of the 6 over 0.3 eV had the right sign. No barrier, binding, substitution energy or vacancy's energy was checked by itself.", "known_errors": "Sites differ, and one guest's barriers in one host scatter by a median 60% of their mean. A missed path leaves a barrier too high. Twice as many bowed paths from another seed moved 48 barriers by a mean of 0.000 eV (0.0% of their mean size). Going from the one k-point to the mesh moved 1309 barriers of voids and vacancies by a mean of 0.05 eV (5% of their mean size), and a 3×3×3 mesh then moved 16 voids' barriers by a mean of 0.02 eV (1% of their mean size). VASP's r²SCAN, on the same structures, differed from 23 barriers by a mean of 0.005 eV (0.5% of their mean size). The test of a top's order left 13 voids' barriers unchanged, 12 of them in metallic glasses. Three more, in trial cells of nitrides, gave no comparison, as the repeat found a lower start. No larger cell was tried.", "the_host": {"cells": "3 periodic cells with no surface, chosen from four or five for a low energy and no strong Bragg peak, though so small a cell can be partly ordered or demixed. Learned potentials quenched them from the melt (NEP89, under 1 GPa, at about 2 and 30 K/ps; PET-MAD-S 1.6 at about 60 K/ps). The learned PET-MAD-S 1.6 annealed each briefly and kept whichever of 520 or more local disturbances, swaps of unlike atoms among them, lowered it, and r²SCAN relaxed it to about zero stress. Such a glass can still settle further, and a deposited film can be more porous, less pure or crystalline.", "atoms_in_a_cell": {"Ni": 55, "W": 45}, "in_r²SCAN_without_spin": {"density_g_cm3": 14.75, "one_cell's_rough_bulk_modulus_GPa": 280, "states_at_the_Fermi_level_per_eV_and_atom": 0.85, "mean_Bader_charges_e": {"Ni": -0.38, "W": 0.46}}}, "over_the_hops": {"on_Ni_sites": {"substitution_energy_eV": {"count": 3, "mean": {"r²SCAN": 0.58, "PBEsol": 0.61, "RPBE": 0.53}, "r²SCAN's_range": [0.18, 0.79], "r²SCAN's_standard_error": 0.2, "methods'_agreement_beyond_0.05_eV": {"on_each_member's_sign": {"agree": 3, "disagree": 0}, "on_each_pair's_order": {"agree": 2, "disagree": 0, "too_close_to_tell": 1}}}, "binding_to_the_vacancy_eV": {"count": 2, "mean": {"r²SCAN": 0.01, "PBEsol": -0.02, "RPBE": 0.0}, "r²SCAN's_range": [-0.19, 0.21], "r²SCAN's_standard_error": 0.2, "methods'_agreement_beyond_0.05_eV": {"on_each_member's_sign": {"agree": 2, "disagree": 0}, "on_each_pair's_order": {"agree": 1, "disagree": 0}}}, "barrier_eV": {"count": 1, "mean": {"r²SCAN": 0.21, "PBEsol": 0.18, "RPBE": 0.17}, "methods'_agreement_beyond_0.05_eV": {"on_each_member's_sign": {"agree": 1, "disagree": 0}}}, "activation_over_the_host's_own_atom_eV": {"count": 1, "mean": {"r²SCAN": -0.31, "PBEsol": -0.24, "RPBE": -0.22}, "methods'_agreement_beyond_0.05_eV": {"on_each_member's_sign": {"agree": 1, "disagree": 0}}}}, "on_W_sites": {"substitution_energy_eV": {"count": 1, "mean": {"r²SCAN": -0.1, "PBEsol": -0.07, "RPBE": -0.09}, "methods'_agreement_beyond_0.05_eV": {"on_each_member's_sign": {"agree": 1, "disagree": 0}}}, "binding_to_the_vacancy_eV": {"count": 1, "mean": {"r²SCAN": 0.02, "PBEsol": 0.0, "RPBE": 0.01}, "methods'_agreement_beyond_0.05_eV": {"on_each_member's_sign": {"agree": 0, "disagree": 0, "too_close_to_tell": 1}}}, "barrier_eV": {"count": 1, "mean": {"r²SCAN": 0.93, "PBEsol": 0.9, "RPBE": 0.87}, "methods'_agreement_beyond_0.05_eV": {"on_each_member's_sign": {"agree": 1, "disagree": 0}}}, "activation_over_the_host's_own_atom_eV": {"count": 1, "mean": {"r²SCAN": -0.04, "PBEsol": -0.03, "RPBE": -0.04}, "methods'_agreement_beyond_0.05_eV": {"on_each_member's_sign": {"agree": 0, "disagree": 0, "too_close_to_tell": 1}}}}}, "hops": [{"hop": 1, "cell": 2, "between_sites_of": "Ni", "barrier_eV": {"r²SCAN": 0.21, "PBEsol": 0.18, "RPBE": 0.17}, "end_over_start_eV": {"r²SCAN": -0.84, "PBEsol": -0.86, "RPBE": -0.76}, "substitution_energy_eV": {"r²SCAN": 0.79, "PBEsol": 0.81, "RPBE": 0.7}, "binding_to_the_vacancy_eV": {"r²SCAN": 0.21, "PBEsol": 0.18, "RPBE": 0.15}, "activation_over_the_host's_own_atom_eV": {"r²SCAN": -0.31, "PBEsol": -0.24, "RPBE": -0.22}, "barrier_of_the_host's_own_atom_eV": {"r²SCAN": 0.3, "PBEsol": 0.24, "RPBE": 0.23}, "vacancy's_formation_energy_with_no_guest_eV": {"r²SCAN": 2.0, "PBEsol": 2.16, "RPBE": 1.98}, "log10_of_the_hop's_rate_per_s": {"100 °C": {"r²SCAN": 10.1, "PBEsol": 10.4, "RPBE": 10.6, "spread": 0.5}, "400 °C": {"r²SCAN": 11.6, "PBEsol": 11.8, "RPBE": 11.9, "spread": 0.3}}, "in_r²SCAN": {"with_no_vacancy": {"distance_from_the_site_Å": 0.2, "neighbours": {"Ni": {"count": 6, "shortest_Å": 2.44, "mean_Å": 2.66}, "W": {"count": 7, "shortest_Å": 2.53, "mean_Å": 2.81}}, "charge_e": 0.23, "volume_Å³": 13.8, "moment_μB": 0.0}, "at_the_start": {"neighbours": {"Ni": {"count": 5, "shortest_Å": 2.47, "mean_Å": 2.68}, "W": {"count": 7, "shortest_Å": 2.53, "mean_Å": 2.8}}, "charge_e": 0.25, "volume_Å³": 14.8, "moment_μB": 0.0, "atoms_near": "Ni -2.36 -0.72 0.00; Ni 0.95 -2.26 0.44; W 0.58 2.44 0.32; Ni 1.48 -1.29 -1.68; W 2.12 0.22 1.47; W -1.68 1.45 -1.44; W -0.99 -1.68 -2.06; Ni 2.52 0.97 -0.88; W -1.93 1.44 1.55; W 0.62 1.02 -2.63; Ni 0.29 1.16 2.77; W -1.32 -2.94 0.38"}, "at_the_top": {"neighbours": {"Ni": {"count": 4, "shortest_Å": 2.39, "mean_Å": 2.6}, "W": {"count": 9, "shortest_Å": 2.56, "mean_Å": 3.03}}, "charge_e": 0.32, "volume_Å³": 15.4, "moment_μB": 0.0, "atoms_near": "Ni -2.26 -0.54 -0.54; W 2.38 0.41 0.85; Ni 1.21 -2.26 -0.27; W 0.82 2.51 -0.08; W -1.74 1.66 1.12; Ni 1.63 -0.80 -2.01; Ni 0.56 1.27 2.35; W -1.38 1.56 -1.88; W -0.80 -1.41 -2.52; W -1.12 -2.78 -0.16; Ni 2.86 1.27 -1.44; W -3.01 -0.57 1.73; W 0.92 1.31 -3.14; W 2.39 -1.93 1.86"}, "moving_most_across_the_top": "the guest", "at_the_end": {"neighbours": {"Ni": {"count": 5, "shortest_Å": 2.49, "mean_Å": 2.67}, "W": {"count": 8, "shortest_Å": 2.7, "mean_Å": 2.95}}, "charge_e": 0.48, "volume_Å³": 14.8, "moment_μB": 0.0}, "jump_Å": 1.93, "neighbours_left_behind": 5, "other_atoms_that_moved_over_1_Å": [], "band": [[0.0, 0.0], [0.1, -0.02], [0.2, 0.04], [0.6, 0.14], [1.0, -0.03], [1.5, -0.51], [1.9, -0.81], [1.9, -0.83]], "band's_warnings": ["neb_end_point"], "moved_with_spin": false, "rise_in_the_cell's_pressure_from_start_to_top_GPa": -0.04, "estimated_change_at_a_relaxed_volume_eV": {"barrier": 0.0}}}, {"hop": 2, "cell": 2, "between_sites_of": "W", "barrier_eV": {"r²SCAN": 0.93, "PBEsol": 0.9, "RPBE": 0.87}, "end_over_start_eV": {"r²SCAN": 0.55, "PBEsol": 0.53, "RPBE": 0.53}, "substitution_energy_eV": {"r²SCAN": -0.1, "PBEsol": -0.07, "RPBE": -0.09}, "binding_to_the_vacancy_eV": {"r²SCAN": 0.02, "PBEsol": 0.0, "RPBE": 0.01}, "activation_over_the_host's_own_atom_eV": {"r²SCAN": -0.04, "PBEsol": -0.03, "RPBE": -0.04}, "barrier_of_the_host's_own_atom_eV": {"r²SCAN": 0.96, "PBEsol": 0.93, "RPBE": 0.91}, "vacancy's_formation_energy_with_no_guest_eV": {"r²SCAN": 1.84, "PBEsol": 1.93, "RPBE": 1.64}, "log10_of_the_hop's_rate_per_s": {"100 °C": {"r²SCAN": 0.3, "PBEsol": 0.7, "RPBE": 1.1, "spread": 0.8}, "400 °C": {"r²SCAN": 6.2, "PBEsol": 6.4, "RPBE": 6.6, "spread": 0.4}}, "in_r²SCAN": {"with_no_vacancy": {"distance_from_the_site_Å": 0.0, "neighbours": {"Ni": {"count": 6, "shortest_Å": 2.52, "mean_Å": 2.85}, "W": {"count": 9, "shortest_Å": 2.64, "mean_Å": 2.94}}, "charge_e": 0.41, "volume_Å³": 14.7, "moment_μB": 0.0}, "at_the_start": {"neighbours": {"Ni": {"count": 6, "shortest_Å": 2.57, "mean_Å": 2.81}, "W": {"count": 8, "shortest_Å": 2.62, "mean_Å": 2.97}}, "charge_e": 0.42, "volume_Å³": 15.6, "moment_μB": 0.0, "atoms_near": "Ni -1.66 -1.96 -0.21; W 2.41 0.99 0.22; Ni 0.72 1.56 -1.98; W 0.13 1.13 2.37; Ni 0.39 2.71 0.18; W 0.21 -1.80 -2.08; Ni 1.63 -1.18 1.92; W -2.25 0.01 1.78; Ni -1.53 0.91 -2.40; Ni 2.38 -0.28 -2.02; W -0.62 -1.92 2.43; W -3.11 0.08 -0.65; W 0.54 -3.14 0.27; W 2.70 -1.91 -0.27"}, "at_the_top": {"neighbours": {"Ni": {"count": 6, "shortest_Å": 2.46, "mean_Å": 2.76}, "W": {"count": 6, "shortest_Å": 2.65, "mean_Å": 2.94}}, "charge_e": 0.51, "volume_Å³": 15.9, "moment_μB": 0.0, "atoms_near": "Ni 1.50 1.93 0.24; Ni 1.59 0.49 -1.85; Ni -0.77 -0.06 -2.49; W 0.99 0.08 2.46; W -2.42 -0.99 -0.55; W -1.55 -1.06 1.97; Ni -0.65 -2.70 -0.07; W 2.99 -0.15 0.37; Ni -2.40 1.35 -1.26; W -0.06 2.39 -2.10; Ni -2.84 1.05 1.10; Ni -1.19 1.27 2.86; Ni -1.37 3.09 0.03; W 1.09 -2.58 -1.91"}, "moving_most_across_the_top": "the guest", "at_the_end": {"neighbours": {"Ni": {"count": 8, "shortest_Å": 2.43, "mean_Å": 2.71}, "W": {"count": 5, "shortest_Å": 2.7, "mean_Å": 2.9}}, "charge_e": 0.55, "volume_Å³": 15.1, "moment_μB": 0.0}, "jump_Å": 2.09, "neighbours_left_behind": 7, "other_atoms_that_moved_over_1_Å": [], "band": [[0.0, 0.0], [0.2, 0.07], [0.5, 0.38], [0.9, 0.77], [1.3, 0.96], [1.8, 0.79], [2.1, 0.69]], "moved_with_spin": false, "rise_in_the_cell's_pressure_from_start_to_top_GPa": 0.18, "estimated_change_at_a_relaxed_volume_eV": {"barrier": 0.01}}}, {"hop": 3, "cell": 3, "between_sites_of": "Ni", "no_barrier": "From both sites the guest relaxed to within 1 Å of one place, so it makes no hop between them.", "substitution_energy_eV": {"r²SCAN": 0.18, "PBEsol": 0.2, "RPBE": 0.19}, "binding_to_the_vacancy_eV": {"r²SCAN": -0.19, "PBEsol": -0.22, "RPBE": -0.16}, "barrier_of_the_host's_own_atom_eV": {"r²SCAN": 1.86, "PBEsol": 1.93, "RPBE": 1.76}, "vacancy's_formation_energy_with_no_guest_eV": {"r²SCAN": 0.44, "PBEsol": 0.55, "RPBE": 0.38}, "in_r²SCAN": {"with_no_vacancy": {"distance_from_the_site_Å": 0.1, "neighbours": {"Ni": {"count": 7, "shortest_Å": 2.48, "mean_Å": 2.66}, "W": {"count": 7, "shortest_Å": 2.65, "mean_Å": 2.87}}, "charge_e": 0.42, "volume_Å³": 13.9, "moment_μB": 0.0}, "at_the_start": {"neighbours": {"Ni": {"count": 6, "shortest_Å": 2.52, "mean_Å": 2.71}, "W": {"count": 7, "shortest_Å": 2.5, "mean_Å": 2.8}}, "charge_e": 0.32, "volume_Å³": 14.4, "moment_μB": 0.0, "atoms_near": "W 1.71 1.09 1.47; Ni -1.92 0.79 -1.44; Ni 1.20 -1.59 -1.64; Ni 2.33 0.42 -1.02; Ni 0.29 0.55 -2.55; W 0.53 -2.62 0.57; W -2.28 -1.49 0.20; W -2.37 0.82 1.28; W 0.76 2.48 -1.21; W -0.37 -1.19 2.58; Ni -0.54 2.73 0.79; W -1.21 -1.79 -2.19; Ni -0.46 1.34 2.74; Ni 3.04 -1.78 0.48"}}}, {"hop": 4, "cell": 3, "between_sites_of": "Ni", "no_barrier": "From both sites the guest relaxed to within 1 Å of one place, so it makes no hop between them.", "no_binding": "The guest's places with and without the vacancy are 2.3 Å apart, so the difference between two sites would count as binding.", "doubts": ["At the start, the guest lies over 1 Å from its place in the hop of the host's own atom."], "substitution_energy_eV": {"r²SCAN": 0.77, "PBEsol": 0.82, "RPBE": 0.69}, "barrier_of_the_host's_own_atom_eV": {"r²SCAN": 0.22, "PBEsol": 0.19, "RPBE": 0.18}, "vacancy's_formation_energy_with_no_guest_eV": {"r²SCAN": 1.72, "PBEsol": 1.87, "RPBE": 1.65}, "host_settled_by_eV": {"r²SCAN": 0.02}, "in_r²SCAN": {"with_no_vacancy": {"distance_from_the_site_Å": 0.2, "neighbours": {"Ni": {"count": 7, "shortest_Å": 2.38, "mean_Å": 2.61}, "W": {"count": 5, "shortest_Å": 2.47, "mean_Å": 2.68}}, "charge_e": 0.28, "volume_Å³": 13.6, "moment_μB": 0.0}, "at_the_start": {"neighbours": {"Ni": {"count": 5, "shortest_Å": 2.39, "mean_Å": 2.61}, "W": {"count": 8, "shortest_Å": 2.59, "mean_Å": 2.94}}, "charge_e": 0.3, "volume_Å³": 14.5, "moment_μB": 0.0, "atoms_near": "Ni -1.44 1.86 0.39; Ni -0.09 -2.35 0.94; W 1.92 -1.65 -0.52; Ni -0.67 -2.08 -1.40; W 1.14 2.31 -0.66; Ni 1.36 -1.02 2.11; W 0.76 -0.37 -2.61; W -1.48 -0.25 2.31; W 0.67 1.58 2.20; Ni 2.59 0.58 0.94; W -2.02 0.09 -2.04; W -2.39 -2.53 0.58; W -0.93 2.48 -2.38"}}}], "run_times": ["r²SCAN relaxations and elastic bands in our DFT code, for a hop into a vacancy, 4 runs (99 atoms): 25 to 39 s each on one H200.", "searches for lower electronic states, and single points in r²SCAN, PBEsol and RPBE, in our DFT code, 10 runs (99 to 100 atoms): 40 to 154 s each on one H200.", "a search for paths on the learned potential PET-MAD-S 1.6, 4 runs (99 atoms): 67 to 1,111 s each on 4 vCPUs (AMD EPYC).", "r²SCAN relaxations and elastic bands in our DFT code, for a hop into a vacancy, 4 runs (99 atoms): 215 to 581 s each on 16 vCPUs (AMD EPYC, Intel Xeon).", "r²SCAN relaxations in our DFT code, of a guest on the host's site, 4 runs (100 atoms): 160 to 186 s each on 8 vCPUs (AMD EPYC).", "searches for lower electronic states, and single points in r²SCAN, PBEsol and RPBE, in our DFT code, 5 runs (100 atoms): 858 to 1,878 s each on 16 vCPUs (AMD EPYC).", "r²SCAN relaxation of an element's crystal in our DFT code, 3 runs (1 atoms): 7 to 9 s each on 8 vCPUs (AMD EPYC).", "PBEsol relaxation of an element's crystal in our DFT code, 3 runs (1 atoms): 7 s each on 8 vCPUs (AMD EPYC).", "RPBE relaxation of an element's crystal in our DFT code, 3 runs (1 atoms): 6 to 8 s each on 8 vCPUs (AMD EPYC).", "searches for lower electronic states, and single points in r²SCAN, PBEsol and RPBE, in our DFT code (100 atoms): 49 s on one H100."]}